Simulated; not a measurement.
{"material": "amorphous As₃₈Ge₂₉Se₃₃", "nominal_atomic_percent": {"As": 38.0, "Ge": 29.0, "Se": 33.0}, "how_its_cells_were_made": "A learned potential (a NEP) cooled 6 melts of about 100 atoms (starting temperature 1200 K) at 0.7 K/ps, under 0.3 GPa, and another, PET-MAD, annealed them. VASP, in r²SCAN+rVV10 without spin, then relaxed each glass's atoms and volume at 0 K. The melts were cooled under a load, which was chosen to bring six trial glasses near their measured densities. So fast a quench leaves more disorder than a real glass has, and the composition may really crystallise or unmix.", "cell": "Number 5 of 6. One cell's values scatter about the glass's.", "atoms_in_the_cell": {"As": 38, "Ge": 29, "Se": 33}, "structure": {"method": "A learned potential's quench, last relaxed in r²SCAN+rVV10 by our DFT code.", "cubic_cell_side_angstrom": 13.838, "positions_angstrom": {"As": [[2.15, 6.69, 9.75], [0.12, 4.28, 8.09], [12.09, 2.6, 13.73], [2.65, 0.3, 9.8], [4.21, 4.42, 8.01], [10.24, 13.23, 0.97], [9.95, 10.97, 2.06], [5.59, 2.15, 2.01], [6.99, 0.71, 0.6], [8.14, 11.92, 11.72], [4.5, 7.53, 12.91], [13.29, 2.4, 9.57], [8.19, 3.93, 8.28], [1.39, 12.8, 11.41], [1.35, 2.88, 11.18], [4.76, 8.12, 7.35], [6.19, 4.95, 9.37], [13.19, 12.59, 9.91], [3.34, 13.05, 2.87], [3.65, 9.61, 1.75], [2.89, 4.01, 3.22], [0.49, 0.96, 12.52], [9.91, 5.57, 9.15], [7.38, 5.78, 1.19], [6.64, 4.59, 4.5], [7.6, 3.61, 2.43], [2.39, 8.08, 0.24], [7.15, 8.29, 10.62], [7.66, 2.91, 5.99], [0.44, 0.46, 8.42], [3.57, 11.86, 0.73], [2.06, 3.52, 0.9], [11.42, 0.2, 11.0], [1.5, 1.17, 0.98], [13.1, 1.52, 1.99], [1.78, 6.72, 6.24], [4.21, 6.08, 6.13], [12.71, 13.08, 1.08]], "Ge": [[7.35, 0.57, 4.32], [5.94, 9.66, 5.63], [10.41, 12.38, 12.52], [5.0, 5.76, 0.74], [9.88, 11.9, 4.43], [11.53, 6.02, 4.51], [3.43, 8.82, 9.43], [6.19, 0.61, 12.06], [6.68, 7.22, 8.49], [0.17, 4.07, 13.01], [3.67, 12.29, 8.53], [4.68, 12.91, 6.31], [8.27, 10.96, 6.28], [11.69, 5.06, 7.46], [9.88, 5.36, 12.8], [8.19, 1.62, 9.33], [5.42, 2.54, 7.01], [6.01, 12.36, 0.97], [12.28, 11.21, 2.68], [8.83, 10.03, 10.3], [1.08, 4.99, 4.62], [10.84, 9.0, 11.37], [4.45, 3.41, 0.23], [4.56, 11.41, 4.32], [0.45, 7.57, 11.29], [5.12, 9.82, 11.05], [7.95, 6.69, 4.74], [10.14, 13.84, 8.9], [1.62, 9.84, 3.15]], "Se": [[12.16, 11.4, 5.04], [3.96, 1.26, 5.64], [6.72, 12.02, 3.29], [13.29, 5.56, 3.0], [10.96, 4.31, 10.92], [5.83, 1.31, 9.03], [9.85, 7.23, 3.39], [3.56, 5.8, 11.47], [7.56, 4.81, 12.84], [12.03, 10.61, 12.62], [7.15, 13.19, 6.58], [4.6, 2.51, 11.94], [1.33, 12.17, 3.78], [10.81, 4.4, 0.95], [7.26, 10.67, 13.61], [6.46, 8.23, 3.73], [8.58, 7.36, 6.98], [5.73, 11.36, 9.21], [12.44, 8.09, 9.84], [8.37, 1.77, 11.65], [3.72, 6.21, 2.74], [13.46, 9.21, 2.06], [13.42, 6.33, 13.15], [12.26, 7.18, 6.45], [9.81, 11.27, 8.42], [10.78, 4.0, 5.5], [10.13, 7.69, 13.25], [9.72, 0.44, 4.12], [0.58, 3.12, 6.04], [1.9, 8.98, 5.38], [1.49, 9.48, 12.33], [2.01, 10.53, 8.54], [11.51, 0.67, 7.22]]}}, "density": {"method": "The volume that VASP's r²SCAN+rVV10 gave after the learned potential's quench.", "known_error": "It was about 4% under the measured density in 32 chalcogenide glasses and films.", "g_per_cm3": 4.74}, "thermal_conductivity": {"method": "Calculated by the harmonic theory of Allen and Feldman, in r²SCAN+rVV10 without spin, by our plane-wave PAW DFT code. That relaxed the cell's atoms again at its volume, to 0.003 eV/Å, and found its force constants by perturbation theory, at 300 eV and Γ. They were interpolated to 4×4×4 wavevectors. The long-ranged forces of the Born charges are left out in this cell, where the filled and empty levels at that k-point, which may be a defect's, lie within 0.5 eV, and the levels there are smeared by 0.05 eV. A mode's diffusivity sums its couplings to the others by the heat flux, and we gave that sum's delta function a Gaussian's standard deviation of 0.45 meV, which is four spacings of the lower half of the modes. The modes have Bose–Einstein statistics, and the structure is frozen at every temperature. Anharmonicity, the long free paths of sound waves, any electrons' heat and a film's interfaces are left out.", "known_error": "It usually reads low, and it failed its check on changes. For about 35 chalcogenide glasses and films at room temperature, it gave a median of about 0.75 of the measured value, and 0.6 to 1.15 for eight in ten. Most bulk selenides read about 0.7, as did Ge₂Sb₂Te₅, the best-measured film, while one laboratory's films and two Te-rich glasses mostly read high. It followed the changes among bulk Ge–Ga–Se glasses, but among like tellurides it did worse than assuming none. Other temperatures are unchecked, and many such glasses soften or crystallise below 600 K.", "at_300_k_w_per_m_k": 0.192, "along_x_y_and_z_at_300_k_w_per_m_k": [0.21, 0.178, 0.19], "by_temperature_w_per_m_k": {"100 K": 0.17, "150 K": 0.183, "200 K": 0.188, "250 K": 0.191, "300 K": 0.192, "400 K": 0.194, "500 K": 0.195, "600 K": 0.195}}, "run_times": ["r²SCAN+rVV10 relaxation, perturbation theory and Allen–Feldman sums in our DFT code (100 atoms): 730 s on 16 vCPUs (AMD EPYC)."]}